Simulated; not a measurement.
{"formula": "Ca8Mg2Au", "space_group": "C2/m", "property": "Mössbauer parameters", "of": {"nucleus": "197Au"}, "method": {"name": "r²SCAN", "program": "dft", "known_error": "Those of linear gold(I) were 11 to 38% too small, and those of square-planar gold(III) up to 1.9 mm/s off, most of all where the measured one is near zero."}, "notes": ["Spin–orbit coupling is left out, which can move the gradients at and beside Au. In our tests it moved some heavy elements' by next to nothing, and Bi's in Bi₂Se₃ by over half.", "The line was fitted to shifts from −1.47 to +2.45 mm/s, so one outside that range may be further off."], "values": {"sites": {"Au": {"isomer_shift_mm_per_s": null, "quadrupole_splitting_mm_per_s": -2.66, "Vzz_1e21_V_per_m2": -24.0, "asymmetry": 0.51, "Vzz_axis": "along b"}}}, "structure": {"cell": {"a": 19.369, "b": 5.733, "c": 7.315, "beta": 109.35}, "sites": [["Ca", "4i", 0.0929, 0, 0.4212], ["Ca", "4i", 0.145, 0, 0.9555], ["Ca", "4i", 0.2936, 0, 0.7135], ["Ca", "4i", 0.4836, 0, 0.2158], ["Mg", "4i", 0.3191, 0, 0.2801], ["Au", "2a", 0, 0, 0]], "relaxed_in": "r²SCAN", "starting_structure": "a calculated one from the Alexandria database"}, "ground_state": {"method": "r²SCAN", "program": "dft", "energy_above_hull_meV_per_atom": null, "magnetic_order": "none"}, "notes_on_the_results": {"notes": ["The parameters are for atoms at rest. Velocities are for the γ ray of 77.3 keV. The splitting has the sign of eQVzz, for the ground level's tabulated quadrupole moment Q of +547 mb (Stone, IAEA, INDC(NDS)-0833, 2021).", "At Au the isomer shift comes out as +6.65 mm/s.", "By Löwdin's projections in the DFT code, Au's d orbitals hold 9.66 electrons, and dxy + dx²−y² − (dxz + dyz)/2 − dz² is −0.02, with z along the axis of Vzz. These counts move charge from anions to cations, so they compare only between sites with like neighbours, and to about 0.03 electron. A positive imbalance makes Vzz more positive, but uneven p orbitals, which aren't counted, often outweigh it.", "The isomer shift is against a source in Pt, from the density at the nucleus by a straight line that is fitted to the measured shifts of 12 sites. It misses those by nearly a fifth of their range, so the shift isn't given as a value.", "The remaining notes are on the crystal's structure and ground state.", "We don't give the energy above the hull, which is in doubt."]}, "run_times": {"this_property": ["r²SCAN single point with electric field gradients (11 atoms, 540 k-points): 79 s on 4 vCPUs (Intel Xeon).", "r²SCAN single point with electric field gradients on a coarser k-mesh as a check (11 atoms, 243 k-points): 42 s on 4 vCPUs (Intel Xeon).", "r²SCAN single point (11 atoms, 243 k-points): 11 s on 16 vCPUs (AMD EPYC).", "Together these used 11 vCPU-minutes."]}}